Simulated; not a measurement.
{"formula": "LaAu3Sc4O12", "space_group": "Im-3", "property": "spin–orbit splittings at the band edges", "method": {"name": "r²SCAN with spin–orbit coupling", "program": "dft", "known_error": "In our tests on 11 semiconductors with no atom heavier than tellurium, r²SCAN's split-off energies were typically 5% under the measured ones (in Carrier and Wei, arXiv:cond-mat/0403409), while its gaps are usually too narrow, and its spin splittings have had only one test against measurement (Sakano et al., arXiv:1205.3005)."}, "notes": ["The bands, and so the gap, were made self-consistent with spin–orbit coupling, with no atom moved.", "The crystal has an inversion, which with time reversal keeps every level twofold, so no band's spins are split.", "Coordinates of k are in the reciprocal axes of the conventional cell.", "The remaining notes are on the crystal's structure and ground state.", "In our tests on compounds of Rh, Ir, Pd, Pt or Au with oxygen or a halogen, the gap in r²SCAN was typically 30 to 50% narrower than HSE06's, which may itself be too wide."], "structure": {"cell": {"a": 7.845}, "sites": [["La", "2a", 0, 0, 0], ["Au", "6b", 0, 0.5, 0.5], ["Sc", "8c", 0.25, 0.25, 0.25], ["O", "24g", 0, 0.1654, 0.3018]], "relaxed_in": "r²SCAN", "starting_structure": "a calculated one from the Alexandria database"}, "values": {"r²SCAN_gap_without_the_coupling_eV": 2.22, "r²SCAN_gap_with_the_coupling_eV": 2.21, "valence_top_at": "near k = (0.46, 0, 0)", "conduction_bottom_at": "Γ", "valence_spin_splitting_meV": 0, "valence_spin_splitting_coefficient_α_eV_Å": 0, "conduction_split_off_energy_eV": 0.015, "conduction_spin_splitting_meV": 0, "conduction_spin_splitting_coefficient_α_eV_Å": 0}, "ground_state": {"method": "r²SCAN", "program": "dft", "energy_above_hull_meV_per_atom": 0, "magnetic_order": "none"}, "notes_on_the_results": {"notes": ["Without the coupling, the conduction edge at Γ is a threefold level. With it, the edge there is twofold, counting spins, and a fourfold level lies 15 meV higher, which is the split-off energy.", "Without the coupling, the valence edge isn't a threefold level that lies clear of the other bands, so it gets no split-off energy."]}, "run_times": {"this_property": ["r²SCAN+SOC single point with band energies (20 atoms, 32 k-points, with a search for the band edges over many further k-points): 14 s on 16 vCPUs (AMD EPYC)."]}}